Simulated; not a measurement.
{"formula": "Hf2Pd3Cu2", "space_group": "C2/m", "property": "relaxed structure and formation energy", "method": {"name": "r²SCAN", "program": "dft", "known_error": "On alloys and other crystals with few anions or none in our tests, it missed measured formation enthalpies by 0.05 eV per atom and volumes by 1.5% on average. Its competing phases and elements may have used any of our builds. Put on one zero, their energies agreed within 0.13 meV per atom in nine of ten, but about one magnetic run in fifty ended in another state."}, "notes": ["A learned potential took the relaxation's first steps, and DFT finished it. No distortion of lower symmetry was looked for, except any that an order of spins or orbitals brings, so the crystal may be unstable against one.", "The values with spin–orbit coupling rest on a further run, with no atom moved. All the others leave it out.", "The hull is built from a list of measured and predicted phases of these elements, in the same method. Most of those were relaxed by a learned potential and then loosely by DFT, which in a few left the potential's cell as it was.", "In our tests the cohesive energies of 22 transition metals missed by 0.4 eV per atom on average, and a compound carries its elements' errors in proportion.", "The states at the Fermi level are averaged over about 0.1 eV.", "A label such as Pd1 counts that element's sites, in the structure's order.", "The formation energy is relative to hcp Hf, fcc Pd (ferromagnetic in r²SCAN, unlike the real metal; the moments lower that metal by about 10 meV per Pd atom) and fcc Cu.", "Our list of phases has no other structure of this formula, so none was compared."], "structure": {"cell": {"a": 9.009, "b": 3.858, "c": 6.257, "beta": 94.64}, "sites": [["Hf", "4i", 0.416, 0, 0.2708], ["Pd", "2a", 0, 0, 0], ["Pd", "4i", 0.2915, 0, 0.839], ["Cu", "4i", 0.134, 0, 0.4289]], "relaxed_in": "r²SCAN", "before_relaxation": {"source": "a calculated one from the Alexandria database", "space_group": "C2/m", "cell": {"a": 9.088, "b": 3.898, "c": 6.301, "beta": 94.64}, "sites": [["Hf", "4i", 0.4164, 0, 0.27], ["Pd", "2a", 0, 0, 0], ["Pd", "4i", 0.2912, 0, 0.8395], ["Cu", "4i", 0.1337, 0, 0.4292]]}}, "values": {"formation_energy_eV_per_atom": -0.562, "energy_above_hull_meV_per_atom": 54, "cohesive_energy_eV_per_atom": 5.25, "band_gap_eV": 0.0, "states_at_fermi_level_per_eV_per_atom": 0.36, "unenhanced_sommerfeld_coefficient_mJ_per_K2_per_mol_of_atoms": 0.84, "density_g_per_cm3": 12.31, "volume_Å3_per_atom": 15.48, "magnetic_order": "none", "formation_energy_with_spin_orbit_eV_per_atom": -0.563, "band_gap_with_spin_orbit_eV": 0.0, "states_at_fermi_level_with_spin_orbit_per_eV_per_atom": 0.36, "dimensions_of_bonding": 3, "is_polar": false, "nearest_neighbours_Å": {"Cu–Cu": 2.64, "Pd–Cu": 2.68, "Hf–Pd": 2.71}, "neighbours": {"Hf": "6 Pd at 2.71 to 2.84 Å, 5 Cu (2 at 2.76, 1 at 2.80 and 2 at 2.87 Å) and 1 Hf at 3.13 Å [cuboctahedron]", "Pd1": "4 Hf at 2.71 Å, 6 Pd (4 at 2.82 and 2 at 2.89 Å) and 2 Cu at 2.85 Å [cuboctahedron]", "Pd2": "3 Cu (2 at 2.68 and 1 at 2.83 Å), 4 Hf (2 at 2.74, 1 at 2.78 and 1 at 2.84 Å) and 5 Pd (2 at 2.82, 1 at 2.89 and 2 at 2.93 Å) [cuboctahedron]", "Cu": "3 Cu (1 at 2.64 and 2 at 2.93 Å), 4 Pd (2 at 2.68, 1 at 2.83 and 1 at 2.85 Å) and 5 Hf (2 at 2.76, 1 at 2.80 and 2 at 2.87 Å) [cuboctahedron]"}, "lowest_mixture_of_other_formulas": [{"formula": "Hf2Pd3Cu", "space_group": "P4mm", "share_of_atoms": 0.686, "formation_energy_eV_per_atom": -0.7, "structure_is_from": "OQMD"}, {"formula": "HfPdCu4", "space_group": "F-43m", "share_of_atoms": 0.257, "formation_energy_eV_per_atom": -0.333, "structure_is_from": "OQMD"}, {"formula": "HfPd3", "space_group": "P6_3/mmc", "share_of_atoms": 0.057, "formation_energy_eV_per_atom": -0.881, "structure_is_from": "the Materials Project"}], "energy_above_that_mixture_meV_per_atom": 54}, "notes_on_the_results": {"notes": ["No lower state came from starting with parallel spins."]}, "run_times": {"relaxation_and_ground_state": ["The learned potential PET-MAD, first guess at the structure, which DFT may not use (7 atoms): 10 s on 4 vCPUs (AMD EPYC).", "r²SCAN single point, 4 runs (7 atoms): from 11 s (288 k-points, light settings) to 20 s (288 k-points, spin-polarised, light settings) on 4 vCPUs (AMD EPYC), summing to 62 s.", "r²SCAN single point (7 atoms, 864 k-points): 10 s on 16 vCPUs (AMD EPYC).", "r²SCAN relaxation, 2 runs (7 atoms, 6 steps): 20 s (360 k-points) and 24 s (864 k-points) on 16 vCPUs (AMD EPYC).", "r²SCAN single point with band energies (7 atoms, 400 k-points, bands at 546 k-points): 17 s on 16 vCPUs (AMD EPYC).", "r²SCAN single point with density of states (7 atoms, 240 k-points, 1,920-point k-mesh for the density of states): 15 s on 16 vCPUs (AMD EPYC).", "r²SCAN+SOC single point with density of states (7 atoms, 240 k-points, 1,920-point k-mesh for the density of states): 42 s on 16 vCPUs (AMD EPYC).", "Together these used 39 vCPU-minutes."]}}